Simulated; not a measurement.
{"material": "rutile TiO₂ with 2 Al for Ti and 1 O vacancy in 16 formula units, in the lowest arrangement found, as a (101) film clamped to the lattice of SnO₂", "wanted": "its permittivity, soft modes and gap, as a capacitor's dielectric", "series": ["rutile TiO₂ with 2 Al for Ti and 1 O vacancy in 16 formula units, in the lowest arrangement found, as a (hkl) film clamped to the lattice of SnO₂: the film's plane changes", "rutile TiO₂ with 2 Al for Ti and 1 O vacancy in 16 formula units, in the lowest arrangement found, as a (101) film clamped to the lattice of an electrode: the electrode changes", "rutile TiO₂ with 2 Al for Ti and 1 O vacancy in 16 formula units, in the lowest arrangement found, as a (101) film strained towards the lattice of SnO₂: the share of the misfit changes", "rutile TiO₂ with n times 2 Al for Ti and 1 O vacancy, in the lowest arrangement found, as a (101) film clamped to the lattice of SnO₂: the share changes"], "method": "Plane-wave PAW DFT in VASP 6.6.1 (a patched build, r10), at 0 K and without spin, in a neutral periodic cell, Ti₁₄Al₂O₃₁. It has a cutoff of 600 eV, mostly the GW potentials, a correction for Pulay stress, and 8 k-points, moved a quarter of a step off Γ. The learned potential PET-MAD relaxed all 44 distinct arrangements of the added and missing atoms, and the film keeps the stress-free cell's. It then searched for distortions from 33 shaken starts, and PBEsol relaxed its lowest 3 minima and went on from the lowest. The arrangements had two searches, of which the second and longer favoured symmetric ones, and replaced the first only if PBEsol put it 3 meV per formula unit lower. Each functional relaxed the atoms and the lattice itself, and went on downhill wherever a vibration at Γ was unstable, alone or with a strain, whose stiffness was taken from the learned potential. So only distortions with this cell's period were tried. The film is a bulk cell with no surfaces, which can stretch and shear out of its plane. Its strain is counted from the stress-free cell's lattice in the same functional, with the shear that its dopants' order gives it, and is positive in tension. The electrode gives only its lattice, which is relaxed in that functional without spin. The misfit is between the two crystals' lattices, each averaged to its ideal phase's symmetry. Force constants are by central differences: along all 138 directions in PBEsol, and along the soft and polar ones (26 in r²SCAN+rVV10 and 24 in the LDA) in the others, with PBEsol's between the rest. Optical permittivities and Born charges are by perturbation theory, which VASP doesn't have for meta-GGAs. So each permittivity that is labelled r²SCAN+rVV10 has that functional's structure and forces, but PBEsol's optical part and Born charges on that structure. For fields of 1 MV/cm, the atoms are relaxed at fixed strain under the field's forces on their zero-field Born charges, with the symmetry that the field leaves. Gaps are on a finer mesh through Γ. A hybrid's is for the r²SCAN+rVV10 structure, as PBEsol's gap there plus the hybrid's change from it on a coarse mesh. The dielectric-dependent hybrid is PBE0 with its share of exact exchange set to 1 over PBEsol's mean optical permittivity there.", "definitions": "Permittivities are relative and at fixed strain, for one domain with classical ions at 0 K, and have no part from moving walls, hopping defects or carriers. a, b and c are the conventional axes of the ideal rutile structure, as this cell deforms them. Where it shears them, values along a, b and c are along the three perpendicular directions that lie nearest to them. A mean is a third of the trace. A numerical range is for every force constant being 0.1 eV/Å² stiffer or softer, and a permittivity is given as over a value where a direction that carries a dipole is too flat to resolve. The permittivity between two fields is the change in electric displacement over the change in field, each applied to the relaxed cell. An axis's soft mode is the lowest transverse vibration that gives at least a tenth of the ions' permittivity along it, or else the one that gives most. Where several give about a tenth, a slight change in the forces can change which that is. Even with no strain, a film's plane can split equal vibrations, and so their share. A negative frequency is an imaginary one. A polar distortion is one that allows a polarisation which the ions on their ideal sites wouldn't, and may be only a dopant's off-centring. Shifts are from the nearest ideal sites, less the anions' mean shift. Their polarisation has no part from the electrons, and includes that of the atoms that move around a dopant or vacancy, which isn't ferroelectricity. Space groups hold within 0.012 Å, and coordinations are Hoppe's effective ones. A cell's framework is the bonds of the cations on Ti's sites, up to 1.3 times each one's mean length. The cell counts as its phase while it keeps most of the ideal framework's bonds, gains few others, and keeps roughly its shape, so it may be tilted, distorted, or rebuilt around a dopant.", "known_errors": ["Against measurements, where the first method is judged by marks that were set beforehand. In these checks alone, a cell with any polar distortion counts as having a 1/ε of 0, since none of the measured crystals is ferroelectric.", "1/ε of rutile, anatase, SnO₂ and GeO₂ at room temperature, in r²SCAN+rVV10, PBEsol and the LDA: 7 values are off by a mean 27%, 31% and 21%, or with signs −23%, −31% and −19% (mark 20%). That misses.", "1/ε of rutile, titanates and BaZrO₃ under 50 K, in r²SCAN+rVV10, PBEsol and the LDA: 6 values are off by a mean 32%, 49% and 31%, or with signs −27%, −49% and −2.7% (mark 20%). That misses.", "1/ε between undoped oxides or their axes, in r²SCAN+rVV10, PBEsol and the LDA: 20 changes are off by 23%, 24% and 26% of their mean size (mark 50%); the sign is right in 20, 20 and 20 of 20 (mark 80%). That passes. Scored again afterwards, with each polar cell's own permittivity: 20 changes are off by 24%, 26% and 26% of their mean size; the sign is right in 20, 19 and 20 of 20.", "1/ε with doping or alloying, in rutile, perovskites and MgO, where Al in rutile has only a sign, in r²SCAN+rVV10, PBEsol and the LDA: 7 changes are off by 132%, 122% and 136% of their mean size (mark 50%); the sign is right in 8, 5 and 7 of 10 (mark 80%). That misses. Scored again afterwards, with each polar cell's own permittivity: 7 changes are off by 62%, 72% and 63% of their mean size; the sign is right in 8, 6 and 7 of 10.", "Anatase's soft mode under strain, with no measurement on strained rutile, in r²SCAN+rVV10, PBEsol and the LDA: 3 changes are off by 113%, 121% and 62% of their mean size (mark 50%); the sign is right in 3, 3 and 3 of 3 (mark 100%). That misses.", "SrTiO₃'s permittivity between ±1 MV/cm at room temperature, from a fit that is probably extrapolated, and which of two directions in rutile a field lowers more, in r²SCAN+rVV10, PBEsol and the LDA: 1 value is off by 39%, 54% and 17%, or with signs 39%, 54% and 17% (mark 30%); the sign is right in 1, 1 and 1 of 1 (mark 100%). That misses.", "Undoped oxides' soft modes at room temperature, in r²SCAN+rVV10, PBEsol and the LDA: 11 values are off by a mean 17%, 27% and 15%, or with signs −14%, −27% and −9% (mark 15%). That misses.", "Lattice constants from rutile to RuO₂, IrO₂ and SnO₂, in r²SCAN+rVV10, PBEsol and the LDA: 6 changes are off by 10%, 17% and 16% of their mean size (mark 20%); the sign is right in 6, 6 and 6 of 6 (mark 100%). That passes.", "Undoped oxides' lattice constants at room temperature, in r²SCAN+rVV10, PBEsol and the LDA: 12 values are off by a mean 0.2%, 0.3% and 1.2%, or with signs −0.2%, −0.3% and −1.2% (mark 0.5%). That passes.", "Undoped oxides' optical permittivity, which for the first method is PBEsol's on its structure, in r²SCAN+rVV10, PBEsol and the LDA: 7 values are off by a mean 15%, 16% and 15%, or with signs 15%, 16% and 15% (mark 10%). That misses.", "Undoped oxides' gaps, mostly optical ones, in HSE06, the dielectric-dependent hybrid, r²SCAN+rVV10, PBEsol and the LDA: 18 values are off by a mean 8%, 6%, 29%, 42% and 40%, or with signs −2.6%, 3.0%, −29%, −42% and −40% (mark 10%); 11 changes are off by 38%, 20%, 38%, 48% and 43% of their mean size (mark 50%); the sign is right in 10, 11, 10, 9 and 10 of 11 (mark 80%). That passes.", "Undoped rutile TiO₂ is much too soft here. Its permittivity in r²SCAN+rVV10 is about 270 along a and 440 along c, against a measured 90 and 167 at room temperature, and 115 and 251 at 4 K (Samara and Peercy). So it probably turns polar too readily with strain or dopants. In PBEsol even the stress-free crystal distorts, by its vibration at (½, ½, ¼), which the real one doesn't.", "A ferroelectric cell's permittivity is that of one frozen domain. So a dopant or strain that makes it more polar can lower it here, and yet raise it at room temperature, by bringing the Curie point nearer. No such permittivity has a check against measurements.", "A finer k-mesh moved a soft mode's force constant by up to 0.1 eV/Å² in rutile, anatase and SrTiO₃, which is about 3% of a permittivity of 100, and 30% of one of 1,000. Equivalent axes can differ by as much. Four cases were repeated whole on finer meshes, which moved their gaps by under 1%.", "In the first 63 repeats in Quantum ESPRESSO, with other potentials, PBEsol's 1/ε differed by a median 3%. Soft crystals differed more: KTaO₃'s permittivity was about 330 here and 2,500 there, and BaO's 109 and 75.", "A doped cell is one arrangement, and not an average over them. So the arrangement, and the cell's shape, can decide the sign of a change, and of a trend with the share.", "The learned potential slightly favours polar forms. Of the first 135 cells that were searched again from another seed, two ended lower, by 1 and 4 meV per formula unit. "], "doubts": ["Some of these results are doubtful; see the notes after them."], "principal_static_permittivities": {"PBEsol": [25.3, 81.9, 98.6], "LDA": [31.3, 81.1, 209]}, "normal to the film": {"static_permittivity's_numerical_range": {"PBEsol": [78.5, 85.2], "LDA": [78.0, 84.2]}, "permittivity_between_fields_of_±1_MV_per_cm": {"PBEsol": 82.5, "LDA": 82.0}, "polarisation_gained_in_each_field_uC_per_cm2": {"PBEsol": [7.05, 7.39], "LDA": [6.75, 7.6]}, "energy_stored_in_each_field_J_per_cm3": {"PBEsol": [3.5, 3.73], "LDA": [3.31, 3.91]}}, "its_share_of_the_ions'_permittivity": {"PBEsol": [0.36, 0.27, 0.14], "LDA": [0.63, 0.59, 0.16]}, "the_cell's_lowest_and_highest_optical_vibration_per_cm": {"PBEsol": [70, 855]}, "gap_eV": {"PBEsol": 2.27, "LDA": 2.13, "HSE06": 3.71, "dielectric-dependent hybrid": 3.63}, "dielectric-dependent_hybrid's_share_of_exact_exchange": 0.162, "space_group": {"r²SCAN+rVV10": "P1, whose arrangement is itself polar", "PBEsol": "P1, whose arrangement is itself polar", "LDA": "P1, whose arrangement is itself polar"}, "a_b_c_A": {"PBEsol": [4.757, 4.769, 2.909], "LDA": [4.702, 4.725, 2.888]}, "angles_deg": {"PBEsol": [89.7, 94.1, 88.7], "LDA": [89.8, 94.4, 88.8]}, "volume_per_formula_unit_A3": {"PBEsol": 32.91, "LDA": 31.98}, "as_a_film": {"electrode's_a_c_A": {"PBEsol": [4.769, 3.211], "LDA": [4.724, 3.192]}, "strain_of_a_c_that_sets_the_plane_percent": {"PBEsol": [4.13, 9.5], "LDA": [4.15, 9.6]}, "energy_over_the_stress-free_cell_meV_per_formula_unit": {"PBEsol": 122.2, "LDA": 139.4}}, "changes": {"from": "rutile TiO₂ with 2 Al for Ti and 1 O vacancy in 16 formula units, in the lowest arrangement found, as a (101) film at 0% biaxial strain", "1000 over the static permittivity normal to the film": {"PBEsol": 8.3, "LDA": 9.4, "methods_agree_on_the_sign": "yes"}, "the permittivity between fields of ±1 MV/cm normal to the film": {"PBEsol": -152.5, "LDA": -93.0, "methods_agree_on_the_sign": "yes"}, "the gap, in eV": {"PBEsol": 0.26, "LDA": 0.2, "HSE06": 0.2, "dielectric-dependent hybrid": 0.33, "methods_agree_on_the_sign": "yes"}}, "second_code": {"method": "PBEsol in Quantum ESPRESSO 7.5, with PseudoDojo's norm-conserving potentials at 100 Ry, on VASP's PBEsol structure and k-points. It has its own optical permittivity, Born charges and forces, with the ions free only along VASP's responses to fields. A negative inverse means that this structure is unstable there.", "1000_over_each_principal_static_permittivity": {"VASP": [10.1, 12.2, 39.5], "Quantum ESPRESSO": [10.0, 12.5, 40.0]}, "its_pressure_less_VASP's_GPa": -0.5}, "notes_on_the_results": {"doubts": ["The dopants have one of several orientations to the film, the same at every strain. In the stress-free cell, PBEsol's permittivity is 254 normal to this plane, and 218 to 254 over the planes that are equivalent without dopants or distortions.", "In PBEsol the cell is polar, so its permittivity may be a frozen ferroelectric's, and far from that at room temperature."]}, "run_times": ["a search with the learned potential PET-MAD, 3 runs (12 to 47 atoms): 35 to 302 s each on 16 vCPUs (AMD EPYC, Intel Xeon).", "a search with the learned potential PET-MAD (47 atoms): 489 s on 32 vCPUs (AMD EPYC).", "PBEsol permittivity and Born charges by perturbation theory in Quantum ESPRESSO (47 atoms): 3,704 s on 32 vCPUs (Intel Xeon).", "PBEsol forces on displaced atoms in Quantum ESPRESSO, 3 runs (47 atoms): 1,448 to 2,068 s each on 32 vCPUs (AMD EPYC)."]}